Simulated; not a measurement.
{"formula": "MnAlF5", "space_group": "Cmcm", "property": "magnetic ordering temperature, exchange couplings and magnons", "method": {"name": "r²SCAN+U (U = 1.7 eV on Mn) fit to collinear orders' energies, with a classical Monte Carlo", "program": "The DFT code and UppASD 6.0.2", "known_error": "On oxides and fluorides with a U it was mostly too low, and came within a quarter of the measured ordering temperature for 7 of 9 in our first test but only 1 of 11 in a second, where it gave 0.1 to 2 times the measured one, and it was far too high for a ferromagnetic iodide."}, "notes": ["These values belong to the calculated collinear order, which may well not be the real one, and another order would have others.", "The couplings are from the energies of collinear orders, with the relaxed crystal held. 14 runs were made, in cells of up to 28 atoms. The k-meshes have 32 to 80 points.", "The model leaves out anisotropy, which can hold a collinear order against a small gain.", "The Curie–Weiss temperature is much rougher than an ordering temperature, and can have the wrong sign where couplings compete.", "A coupling's neighbours are the number of such pairs that an atom of its first site has, on average.", "With the same couplings, quantum spins S would have mean-field and Curie–Weiss temperatures (S + 1)/S times as large as these classical ones.", "With a U the couplings and magnons may still be too strong. Classical spins order too low, which can hide that in the temperature.", "The remaining notes are on the crystal's structure and ground state.", "In our tests on five chlorides and bromides, the gap in r²SCAN with a U was up to 1.5 eV too narrow. We have tested no fluoride, whose gap may be several eV too narrow.", "r²SCAN+U can choose the wrong magnetic order, or give one to a crystal that really has none."], "structure": {"cell": {"a": 3.59, "b": 9.897, "c": 9.518}, "sites": [["Mn", "4a", 0, 0, 0], ["Al", "4c", 0, 0.2953, 0.25], ["F", "4c", 0, 0.8079, 0.25], ["F", "8f", 0, 0.1713, 0.1165], ["F", "8f", 0, 0.428, 0.1154]], "relaxed_in": "r²SCAN+U (U = 1.7 eV on Mn)", "starting_structure": "a measured one from the Crystallography Open Database"}, "values": {"neel_temperature_K": null, "mean_field_temperature_K": 5.7, "curie_weiss_temperature_K": -5.9, "model_keeps_the_order": false, "magnon_bandwidth_meV": null, "mean_spins_with_what_they_induce_μB": {"Mn": 5.0}, "chief_couplings": [{"pair": "Mn–Mn", "distance_Å": 3.59, "neighbours": 2, "spins": "opposed", "J_meV": -0.58}, {"pair": "Mn–Mn", "distance_Å": 4.76, "neighbours": 2, "spins": "opposed", "J_meV": -0.15}, {"pair": "Mn–Mn", "distance_Å": 5.26, "neighbours": 4, "spins": "half opposed", "J_meV": -0.03}, {"pair": "Mn–Mn", "distance_Å": 5.96, "neighbours": 4, "spins": "parallel", "J_meV": 0.01}, {"pair": "Mn–Mn", "distance_Å": 7.1, "neighbours": 8, "spins": "half opposed", "J_meV": 0.0}]}, "measured": ["Measured on MnAlF5 (phase not stated): Curie-Weiss temperature -6 K (magnetic susceptibility).", "Measured on MnAlF5 (Ama2): Curie-Weiss temperature -6 K (magnetic susceptibility)."], "ground_state": {"method": "r²SCAN+U", "program": "dft", "energy_above_hull_meV_per_atom": 12, "magnetic_order": "antiferromagnetic"}, "notes_on_the_results": {"notes": ["They are fitted to E = −Σ J e·e over pairs of unit vectors, so a positive J favours parallel spins. There are 5 couplings, out to 7.1 Å, which take in those of longer bonds. The model lacks a coupling between spins two steps apart along a row of neighbours, at 7.2 Å, which no order in a merely doubled cell can show. The fit misses the energies by 0.00 meV per spin, where those energies span 1.5 meV per spin.", "All of one atom's couplings add up to: Mn +1.47 meV. In such a sum each counts as positive where it favours this order. In the model, parallel spins lie 1.5 meV per spin above this order, with the structure held.", "Cooling periodic samples in UppASD finds nothing that counts as another order, but minimising the model's energy in our own scripts finds a coplanar state, such as a spiral, under 0.01 meV per spin below this order. That gain is 0.1% of that state's energy. In that state the Mn–Mn pairs at 5.26 Å that are parallel in this order have a mean cosine of −0.03, and the Mn–Mn pairs at 5.26 Å that are opposed in this order have a mean cosine of −0.03.", "In a classical Monte Carlo (UppASD) a sample that wasn't shaped for the lower state orders at 1.2 K, against 5.7 K in mean field. Since that state isn't the collinear order that was calculated, only the mean-field figure, which is nearly the same for both, is given as a value. In one direction the order has next to no stiffness, so the Monte Carlo's figure depends much on the shape of the sample that was simulated, and isn't given as a value."]}, "run_times": {"this_property": ["r²SCAN+U single point, 5 runs (28 atoms, 40 k-points, spin-polarised): 13 to 22 s each on 16 vCPUs, summing to 83 s.", "r²SCAN+U single point, 9 runs (spin-polarised): from 23 s (14 atoms, 80 k-points) to 54 s (28 atoms, 40 k-points) on 4 vCPUs (AMD EPYC), summing to 6.3 min.", "UppASD, classical Heisenberg Monte Carlo temperature scan with the model's ground state and spin waves (4 spins and 40 couplings per cell, supercells of some thousands of spins): 35 s on 16 vCPUs (AMD EPYC).", "Together these used 57 vCPU-minutes."]}}